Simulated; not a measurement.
{"formula": "C18H13NO2", "space_group": "P-1", "property": "orbital make-up of the electronic states", "method": {"name": "r²SCAN+rVV10, with Löwdin's projections of the states", "program": "our DFT code", "known_error": "In our tests on 61 crystals, our DFT code and VASP agreed within 0.05 eV on a centre and 1 point on a share nine times in ten, but another choice of orbitals often changes a share by 10 to 60% of itself, and typically moves a centre by 0.1 eV, or by 0.3 for an early metal's d and 0.7 for a metal's p."}, "notes": ["Our DFT code projects the states on free atoms' orbitals, made orthogonal by Löwdin's method, and our own script averages over energy, so counts and shares are approximate.", "A shell's centre is the mean energy of the middle 80% of its filled states, over all its element's atoms, and its marks are the means around their 10% and 90% points. Its count includes its share of the bonds, so a formally empty shell has one too.", "What a shell has below the lowest energy that is counted, as in the 2s bands of N, O and F, is left out, so its count can be short.", "Energies are from the valence-band top, and states are counted down to −12 eV. A shell may have gaps between its marks, so its centre is a mean and needn't be a level. Weight in a distant band can pull a mark far out, and the centre too.", "The shares of the highest filled and the lowest empty state are means over any states that are degenerate with them. Those within 0.3 eV can differ, since a flatter band nearby can outweigh that state.", "The rest of the states lies in shells that aren't named, such as most elements' outer s, or in no orbital, as between the atoms."], "caution": "The crystal's structure or ground state is in some doubt; see the notes after the results.", "structure": {"cell": {"a": 7.051, "b": 9.127, "c": 10.404, "alpha": 80.62, "beta": 83.78, "gamma": 73.32}, "sites": [["C", "2i", -0.0124, 0.0948, 0.3335], ["C", "2i", 0.0913, 0.6771, 0.5613], ["C", "2i", 0.0999, 0.2794, 0.481], ["C", "2i", 0.1475, 0.7683, 0.6371], ["C", "2i", 0.1431, 0.6915, 0.1947], ["C", "2i", 0.1719, 0.8171, 0.1037], ["C", "2i", 0.1749, 0.5474, 0.1576], ["C", "2i", 0.179, 0.0507, 0.3758], ["C", "2i", 0.2318, 0.8031, 0.9742], ["C", "2i", 0.2355, 0.1443, 0.4488], ["C", "2i", 0.238, 0.5282, 0.0271], ["C", "2i", 0.2678, 0.6573, 0.9366], ["C", "2i", 0.2871, 0.4025, 0.9553], ["C", "2i", 0.2937, 0.2357, 0.9735], ["C", "2i", 0.3478, 0.7123, 0.6935], ["C", "2i", 0.3442, 0.4572, 0.8284], ["C", "2i", 0.3658, 0.1951, 0.8365], ["C", "2i", 0.3999, 0.3395, 0.7453], ["H", "2i", 0.0608, 0.9794, 0.7197], ["H", "2i", 0.0982, 0.7091, 0.2952], ["H", "2i", 0.1447, 0.3495, 0.54], ["H", "2i", 0.1475, 0.9286, 0.1358], ["H", "2i", 0.1531, 0.4505, 0.2275], ["H", "2i", 0.1484, 0.2146, 0.0009], ["H", "2i", 0.1997, 0.5736, 0.5349], ["H", "2i", 0.2554, 0.9007, 0.9067], ["H", "2i", 0.2832, 0.943, 0.3545], ["H", "2i", 0.3832, 0.1117, 0.484], ["H", "2i", 0.399, 0.808, 0.7134], ["H", "2i", 0.3958, 0.1624, 0.0454], ["H", "2i", 0.4583, 0.6461, 0.6277], ["O", "2i", 0.3939, 0.0717, 0.7994], ["O", "2i", 0.4601, 0.3389, 0.6307], ["N", "2i", 0.3361, 0.6105, 0.8169]], "relaxed_in": "r²SCAN+rVV10", "starting_structure": "a measured one from the Crystallography Open Database"}, "values": {"filled_shells": {"C 2p": {"electrons_per_atom": 2.7, "centre_eV": -4.95, "lower_mark_eV": -9.1, "upper_mark_eV": -1.1}, "H 1s": {"electrons_per_atom": 0.7, "centre_eV": -5.72, "lower_mark_eV": -9.4, "upper_mark_eV": -3.1}, "O 2p": {"electrons_per_atom": 4.5, "centre_eV": -4.12, "lower_mark_eV": -7.3, "upper_mark_eV": -0.6}, "N 2p": {"electrons_per_atom": 3.1, "centre_eV": -5.7, "lower_mark_eV": -9.9, "upper_mark_eV": -0.5}}, "shares_within_0.3_eV_of_the_valence_band_top_percent": {"C 2p": 71, "N 2p": 19, "O 2p": 5, "H 1s": 3, "the rest": 1}, "shares_within_0.3_eV_of_the_conduction_band_bottom_percent": {"C 2p": 61, "O 2p": 34, "N 2p": 2, "H 1s": 1, "the rest": 3}, "shares_of_the_highest_filled_state_percent": {"C 2p": 73, "N 2p": 19, "O 2p": 5, "H 1s": 2, "the rest": 1}, "shares_of_the_lowest_empty_state_percent": {"C 2p": 62, "O 2p": 32, "N 2p": 2, "H 1s": 1, "the rest": 3}}, "ground_state": {"method": "r²SCAN+rVV10", "program": "our DFT code", "energy_above_hull_meV_per_atom": 215, "magnetic_order": "none"}, "notes_on_the_results": {"notes": ["The remaining notes are on the crystal's structure and ground state.", "In our tests on crystals of molecules, so narrow a gap in r²SCAN+rVV10 was typically 25 to 40% narrower than HSE06's, which may itself be too narrow."]}, "run_times": {"this_property": ["Our DFT code, r²SCAN+rVV10 single point with density of states (68 atoms, 36 k-points, 378-point k-mesh for the density of states): 6.0 min on 16 vCPUs (Intel Xeon)."]}}